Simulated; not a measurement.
{"film": "amorphous In–Ga–Zn oxide (In:Ga:Zn = 1:2:1)", "defect": "one added H", "method": "Plane-wave PAW DFT in VASP 6.6.1, with the potentials In_d, Ga_d_GW, Zn, O and H, at 450 eV, in a periodic amorphous cell of about 72 metal atoms, made self-consistent at the one k-point (¼, ¼, ¼). Each run begins with a rough one in PBEsol, which in a charged cell gives a BRMIX warning, as it starts from neutral atoms. Every run is a single point at a structure that r²SCAN relaxed in our DFT code, in a cell that a learned potential had quenched. A defect's structure is a minimum from a search about one site. It needn't be the lowest there, nor its charge the stable one. The cell has one defect for about 100 O, and a uniform background cancels any charge. Its O are matched to the perfect film's by the least movement, which also names any vacant site, and a distance from the defect is from the nearest of that site and its H. The O K edge is the absorption of X-rays by one O's 1s electron, in the dipole approximation, as the mean of three polarisations. The cell is made self-consistent, without spin, with a whole 1s electron or half of one taken from that O and from the cell, in the meta-GGA r²SCAN or LAK. With that density held, the empty levels are found at four special k-points. A line's energy is its level, plus the cost in total energy of the whole hole in the same functional, plus one constant for each method, which puts crystalline ZnO's highest peak at 537.6 eV, the median of seven published spectra, which span 1.1 eV. Lines are Gaussians, 1 eV wide at half height, and there are no vibrations or excitations of a second electron. Everything is for 528 to 548 eV. The edge is where the cross-section first reaches 0.25 Mb, the mean energy is weighted by it, and a peak is a maximum that stands out by 3% of the highest. An initial-state shift is the depth of r²SCAN's 1s level with no hole, less the mean in the perfect cell. For that, the levels of the half of the atoms that lie furthest from the defect are aligned with the perfect cell's. The O is the hydroxyl's, or at a vacancy the one within 4 Å whose level the vacancy changes most, up or down. It's compared with the O at the same site of the perfect film. A film's spectrum would be the mean over all its O. The initial-state shifts aren't corrected for the charged defect's periodic images or background. In, Ga and Zn count as bonded to O within 2.65, 2.35 and 2.5 Å, and to H within 2.45, 2.2 and 2.25, and H to O within 1.3.", "film's_making": "The film is modelled by 8 cubic, periodic and stoichiometric cells of 171 atoms, with no surface and no hydrogen of their own. A learned potential cooled each from a melt, at 10 K/ps from 1,900 to 700 K, at no pressure. r²SCAN relaxed the cells to zero pressure, though a cube keeps a shear stress of about 1 GPa, and aged them: it put a vacancy (neutral, and +2) or a proton at each O, or a hydride beside each metal atom, relaxed, undid that and relaxed again, and kept any form that was over 0.04 eV lower with no O–O or metal–metal bond. A wider search can still find lower ones. A sputtered or ALD film isn't made so, and its structure may differ.", "known_errors": "At three sites in r²SCAN with a whole hole, a 3×3×3 mesh in place of the four k-points changed the cross-section by 1% on average, and moved the edge and peaks by at most 0.1 eV, though a faint peak can come or go. No larger cell was tried, and no second code has repeated a spectrum.", "lab_check": "Six measured peaks of crystalline β-Ga₂O₃, In₂O₃ and Mg(OH)₂ were compared with our nearest ones. On the scale that we had fixed beforehand, from the highest peaks of ZnO and MgO, r²SCAN's with a whole hole were 1.0 eV off on average, or 30% of the peaks' spacing, which misses our bar of 15%. That matched different peaks of MgO, so after seeing the spectra we set the scale here on ZnO alone. On it the miss is 0.5 eV (15%) with a whole hole in either functional, which is no fresh test. Half a hole does as well on the oxides, but gives no separate first peak in the hydroxide. The heights weren't checked, and we found no measured spectrum of a film like these or of a defect.", "series": "O K edges: added H atoms in amorphous In–Ga–Zn oxide (In:Ga:Zn = 1:2:1)", "cell": {"name": "cell 3, site 150", "atoms_with_no_defect": "In18 Ga36 Zn18 O99", "side_Å": 12.83, "film's_density_g/cm³": 5.66}, "charge": "+1", "hydrogen_is": "a hydroxyl", "atoms_within_4_Å_of_the_defect_or_described_below,_by_their_numbers_in_this_cell,_xyz_in_Å": "H 171: 0.00 0.00 0.00; O 120: -0.13 0.82 0.50; O 150: 1.28 -1.49 0.72; Zn 70: -1.89 0.47 1.45; O 159: -1.55 -1.45 1.44; In 17: 1.83 0.18 1.81; In 3: 0.85 2.43 -0.52; O 136: -0.29 -1.54 -2.17; O 104: -0.03 1.56 -2.35; Ga 53: -0.06 -2.55 1.45; O 151: 2.61 1.34 0.17; Ga 19: 0.66 -0.07 -2.97; Ga 50: -2.12 -1.23 -2.32; O 98: 0.52 0.93 3.22; O 158: -3.15 -1.06 -0.79; O 74: -2.82 2.02 0.78; O 147: 2.45 0.07 -2.69; Zn 71: 2.64 -2.64 -0.08; Zn 66: 3.73 0.30 -0.99; O 133: -0.75 3.79 -0.20; O 153: -0.02 -3.91 0.14; Ga 37: -2.92 -2.52 0.82", "O": "atom 120", "is": "a hydroxyl's O", "neighbours_(and_how_many_O_each_metal_has)": "Zn at 2.03 Å (4 O), In at 2.14 Å (6 O), In at 2.44 Å (6 O); H at 0.973 Å", "from_the_defect_Å": 0.97, "in_the_perfect_film": "Ga at 1.82 Å (4 O), Zn at 2.01 Å (5 O), In at 2.10 Å (6 O)", "moved_from_there_Å": 0.61, "initial-state_shift_in_r²SCAN_eV": 0.34, "of_which_the_change_from_the_perfect_film_eV": 0.9, "absorption_in_the_perfect_film": {"cross-section_in_Mb_at_every_0.5_eV_from_528_eV": {"r²SCAN, whole hole": "0.00 0.00 0.00 0.00 0.00 0.01 0.05 0.12 0.27 0.51 0.77 0.84 0.71 0.67 0.73 0.80 0.87 0.83 0.78 0.77 0.79 0.79 0.69 0.66 0.67 0.67 0.61 0.56 0.50 0.41 0.35 0.33 0.31 0.29 0.29 0.31 0.32 0.31 0.32 0.34 0.37", "r²SCAN, half a hole": "0.00 0.00 0.00 0.00 0.01 0.03 0.08 0.16 0.29 0.45 0.61 0.69 0.70 0.72 0.75 0.88 0.95 0.90 0.85 0.88 0.97 0.92 0.84 0.84 0.87 0.86 0.83 0.80 0.68 0.55 0.47 0.42 0.37 0.36 0.37 0.37 0.35 0.35 0.36 0.39 0.40", "LAK, whole hole": "0.00 0.00 0.00 0.00 0.00 0.02 0.05 0.13 0.29 0.52 0.76 0.81 0.68 0.67 0.72 0.78 0.83 0.78 0.75 0.74 0.78 0.77 0.67 0.64 0.66 0.65 0.59 0.54 0.48 0.39 0.34 0.32 0.31 0.29 0.30 0.32 0.32 0.31 0.32 0.33 0.35"}, "peaks_in_eV_(and_Mb)": {"r²SCAN, whole hole": "533.4 (0.85), 536.1 (0.87), 538.2 (0.81)", "r²SCAN, half a hole": "536.0 (0.95), 538.1 (0.97), 540.1 (0.87)", "LAK, whole hole": "533.3 (0.82), 536.0 (0.83), 538.2 (0.79)"}, "edge_eV": {"r²SCAN, whole hole": 531.95, "r²SCAN, half a hole": 531.85, "LAK, whole hole": 531.89}, "mean_energy_eV": {"r²SCAN, whole hole": 538.6, "r²SCAN, half a hole": 538.93, "LAK, whole hole": 538.58}}, "absorption_with_the_defect": {"cross-section_in_Mb_at_every_0.5_eV_from_528_eV": {"r²SCAN, whole hole": "0.00 0.00 0.00 0.00 0.00 0.00 0.00 0.00 0.02 0.05 0.12 0.25 0.47 0.73 1.00 1.15 1.15 1.14 1.00 0.90 0.87 0.84 0.81 0.76 0.76 0.77 0.74 0.65 0.60 0.66 0.59 0.47 0.38 0.32 0.30 0.31 0.31 0.32 0.34 0.38 0.38", "r²SCAN, half a hole": "0.00 0.00 0.00 0.00 0.00 0.00 0.00 0.01 0.03 0.07 0.14 0.26 0.41 0.50 0.51 0.56 0.73 0.89 0.98 1.08 1.09 1.03 0.99 0.97 0.97 1.01 0.99 0.88 0.90 0.93 0.78 0.64 0.50 0.43 0.43 0.40 0.38 0.39 0.41 0.42 0.40", "LAK, whole hole": "0.00 0.00 0.00 0.00 0.00 0.00 0.00 0.00 0.01 0.05 0.12 0.25 0.47 0.78 1.13 1.21 1.11 1.07 0.94 0.83 0.78 0.77 0.78 0.75 0.74 0.73 0.70 0.64 0.59 0.63 0.60 0.49 0.40 0.33 0.30 0.30 0.31 0.33 0.35 0.38 0.38"}, "peaks_in_eV_(and_Mb)": {"r²SCAN, whole hole": "536.2 (1.16), 542.5 (0.66)", "r²SCAN, half a hole": "537.7 (1.11), 540.7 (1.02), 542.3 (0.94)", "LAK, whole hole": "535.3 (1.23), 542.6 (0.64)"}, "edge_eV": {"r²SCAN, whole hole": 533.5, "r²SCAN, half a hole": 533.47, "LAK, whole hole": 533.5}, "mean_energy_eV": {"r²SCAN, whole hole": 539.35, "r²SCAN, half a hole": 540.08, "LAK, whole hole": 539.34}}, "change_from_the_perfect_film_eV": {"edge": {"r²SCAN, whole hole": 1.54, "r²SCAN, half a hole": 1.61, "LAK, whole hole": 1.61}, "mean energy": {"r²SCAN, whole hole": 0.76, "r²SCAN, half a hole": 1.15, "LAK, whole hole": 0.76}}, "run_times": ["r²SCAN ground state, with core levels and field gradients, in VASP, 2 runs (171 to 172 atoms): 777 to 829 s each on 16 vCPUs (Intel Xeon).", "r²SCAN single point with a core hole, and its absorption at that density, in VASP, 2 runs (171 to 172 atoms): 1,497 to 1,876 s each on 16 vCPUs (AMD EPYC, Intel Xeon).", "r²SCAN single point with half a core hole, and its absorption at that density, in VASP, 2 runs (171 to 172 atoms): 2,126 to 2,612 s each on 16 vCPUs (AMD EPYC).", "LAK single point with a core hole, and its absorption at that density, in VASP, 2 runs (171 to 172 atoms): 1,577 to 3,058 s each on 16 vCPUs (AMD EPYC).", "LAK ground state, with core levels and field gradients, in VASP, 2 runs (171 to 172 atoms): 876 to 1,128 s each on 16 vCPUs (AMD EPYC, Intel Xeon)."]}